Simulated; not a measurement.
{"property": "capture of carriers at a defect's level", "host": "monoclinic HfO₂", "formula": "HfO2", "space_group": "P2_1/c", "defect": "Ni on a site of Hf", "symbol": "Ni_Hf", "level": "(+1/0)", "series": ["Capture at the levels of Ni_Hf in monoclinic HfO₂", "Capture at the (+1/0) level of Ni_Hf in monoclinic HfO₂, alone and with a neighbouring defect", "Capture at the (+1/0) level of defects on a site of Hf in monoclinic HfO₂", "Capture at the (+1/0) level of Ni on a cation's site, in several hosts"], "method": "Every value is calculated by DFT, and not measured, in our plane-wave PAW DFT code. Each is under its method's name: the screened hybrid HSE06; DD-r²SCAN, which is r²SCAN with a share of 1/ε∞ = 0.22 of unscreened exact exchange; the middle-range hybrid HISS; or plain r²SCAN, whose gap is too narrow. The cell has 144 sites, on r²SCAN's lattice, with one mean-value k-point and smooth cutoffs centred on 510 eV (HSE06 and HISS) and 540 eV (DD-r²SCAN and r²SCAN). Each charge's start came from a search of many sites, shapes and spins in r²SCAN and HSE06. HSE06 relaxed those starts. To find two states that a downhill path joins, one charge's structure is then given the other charge and relaxed. Each method relaxed both states at those spins, and followed each along the line through the minima, with closed shells kept unpolarised. Lower electronic states were searched for at both minima's structures, and not at the other points. The points take a looser SCF tolerance than the default, which moved a test's energy by under 0.2 meV. Where the carrier leaves its orbital on the defect, the difference of the two curves is extended as a straight line. Levels have Kumagai and Oba's correction (Phys. Rev. B 89, 195205), and count from that method's own band edges. The ions beyond the cell are added, as a second vibration that a point charge displaces, to the relaxation energies, Huang–Rhys factors, light, barriers and cross-sections. Cross-sections follow Alkauskas, Yan and Van de Walle (Phys. Rev. B 90, 075202), on each method's anharmonic curves. All take HSE06's electron–phonon coupling with the bands within 26 meV of the edge, uncorrected for the cell's charge, and a point charge's Sommerfeld factor at HSE06's harmonic mean mass. That analysis is by our own code. There is no spin–orbit coupling, dispersion term, vibrational entropy or narrowing of the gap by vibrations.", "lab_check": {"result": "This kind missed most of the marks that were set before it was compared with measurements. Only its levels passed. The figures are HSE06's, mostly for Si, Ge and GaN, and no gate oxide or silicon nitride was checked.", "levels": "Passed in HSE06 and DD-r²SCAN, and missed in the other two. 55 of 57 were found, and missed by 0.13 eV on average (10% of the gap), and by up to 0.67. DD-r²SCAN's missed by 0.13, HISS's by 0.18 and r²SCAN's by 0.28. Differences within a host missed by 0.14 eV, which is 90% of their mean size, though those over 0.2 eV had the right sign in 93% of pairs. The only three in oxides (Ga₂O₃ and ZnO) were all about 0.4 eV too shallow (34 to 71% of their depth). HSE06's gaps of GaN and AlN are 8% too narrow, and the other hybrids' 5 to 16% too wide. Oxides' gaps may be further off.", "relaxation_energies": "Missed. 20 were too large by 0.17 eV on average (53% of the measured mean), as an offset and not a factor, and the other hybrids' were larger still. In GaN about 0.07 eV of that comes from how the measured ones are defined. Changes within a host were good to 28%, and those over 0.1 eV had the right sign in 96% of pairs. Ten phonon energies were 37% too low, largely as they leave out the ions beyond the cell.", "light": "Missed. All 16 energies were too low, by 0.45 eV on average (17%; DD-r²SCAN's missed by 12% and HISS's by 11%) and by up to 1.3 in ZnO, though changes over 0.2 eV within a host all had the right sign. Ten widths in GaN were within 11% on average, but their order was unreliable.", "cross_sections": "Missed badly. 30 of 44 got a value. The 16 that release under three times their relaxation energy were off by a median factor of 10, and by up to 10⁵. The other 14 were off by a median factor of about 6,000, and by up to 10¹⁰ or more, nearly all too low, as were all 7 at attractive centres.", "barriers": "Missed. The cross-sections' own had a value for only 11, which missed by 0.02 eV on average, or as much as their size. Of the 16 classical barriers on the curves, 8 were under 0.1 eV, and the rest were 0.12 to 2.3 eV. So a high barrier or a small cross-section here doesn't show that the real capture is slow."}, "known_error": "A random sample, of 69 levels of 25 defects, was repeated in HSE06 in a cell about twice as large, at one k-point. In gaps over 2 eV the levels moved by 0.3% of the gap on average, the relaxation energies by 1.5% of their mean and the barriers by 5% of theirs. In narrower gaps those were 1.3%, 7% and 27%, the last mostly in a few cases. Cross-sections typically moved under twofold, but at worst by over 10⁵ (in Ge). By the later, fuller set of those repeats, about one in nine distances between the minima, and one in seven Huang–Rhys factors, moved by 10% or more. Searching 26 crossings in all coordinates changed their barriers by about 20% of their mean, and lowered 5 by over 0.1 eV. In a small cell, VASP's HSE06 repeated 172 sums of the two relaxation energies to 0.3% of their mean in the wider gaps, and to 0.5% in the narrower. In one more it ended in another electronic state, and was 55% higher. A barrier that rests on an extended curve is rough. Searching 47 defects again, with three times the random moves, found a state that was over 0.1 eV lower at 5 of their 154 stable charges (3%), all in oxides.", "definitions": "Q is the mass-weighted distance along the straight line from the higher charge's minimum (x = 0) to the lower's (x = 1). A charge's relaxation energy is its energy at the other's structure above its own minimum. Its phonon energy is from the cell's curvature along Q about that minimum, and its Huang–Rhys factor counts the phonons in its relaxation. A barrier on the curves is the least classical energy at which the two states meet, with the carrier at its band's edge. Tunnelling or a crossing off the line can make a real activation energy far lower, and a repulsive centre's field adds to it. Marcus's is (released − λ)²/4λ, for the mean relaxation energy λ, where the two are within twofold. A capture is inverted if it releases more than the final charge's relaxation energy. Light's energies are vertical ones, between the level and that band's edge. They're given where they lie in the gap and both charges keep the carrier on the defect, and don't show that it glows. A width is at half height, for a Gaussian. It takes one vibration along the line for all those in the cell, and so is narrower than they would give wherever soft and stiff ones both take part. A cross-section is for direct capture by many phonons alone, into one final structure, and is the coefficient over √(3kT/m), with the density-of-states mass. It leaves out capture through excited or hydrogen-like states, other vibrations, Auger capture and light, so a real one can be far larger. The carrier is taken to be in its band, though many oxides trap holes by themselves. A host's atom between the sites, with an empty site beside it, has sometimes just swung aside by about 1 Å, with its bonds whole. A small v is a vacancy.", "notes_with_values_in_HSE06_unless_they_name_another_method": ["In this host HSE06 traps a hole with no defect, about 0.11 eV from its band's edge. So a defect binds one only by as much as its level is deeper than that.", "Some of these results are doubtful; see the notes after them."], "band_gap_eV": {"HSE06": 5.72, "DD-r²SCAN": 6.58, "HISS": 6.58, "r²SCAN": 4.59}, "level_above_valence_band_eV": {"HSE06": 0.62, "DD-r²SCAN": 0.79, "HISS": 0.77, "r²SCAN": 0.5}, "distance_between_the_minima_u½Å": {"HSE06": 2.18, "DD-r²SCAN": 2.2, "HISS": 2.24, "r²SCAN": 1.94}, "longest_move_of_an_atom_Å": {"HSE06": 0.25, "DD-r²SCAN": 0.25, "HISS": 0.25, "r²SCAN": 0.19}, "part_of_each_relaxation_energy_from_ions_beyond_the_cell_eV": 0.28, "states": [{"charge": 1, "net_spin_μB": 1, "structure_in_HSE06": "One Ni lies 0.38 Å from a 7-fold site of Hf, with 6 O at 1.83 to 2.05 Å.", "relaxation_energy_eV": {"HSE06": 0.97, "HISS": 1.12, "r²SCAN": 0.76}, "phonon_energy_meV": {"HSE06": 42, "DD-r²SCAN": 42, "HISS": 44, "r²SCAN": 37}, "Huang_Rhys_factor": {"HSE06": 20.0, "DD-r²SCAN": 18.0, "HISS": 22.0, "r²SCAN": 16.0}}, {"charge": 0, "net_spin_μB": 2, "structure_in_HSE06": "One Ni lies 0.37 Å from a 7-fold site of Hf, with 6 O at 1.86 to 2.17 Å.", "relaxation_energy_eV": {"HSE06": 1.2, "DD-r²SCAN": 1.28, "HISS": 1.35, "r²SCAN": 0.92}, "phonon_energy_meV": {"HSE06": 39, "DD-r²SCAN": 40, "HISS": 40, "r²SCAN": 36}, "Huang_Rhys_factor": {"HSE06": 27.0, "DD-r²SCAN": 29.0, "HISS": 30.0, "r²SCAN": 21.0}}], "electron_capture": {"reaction": "Ni_Hf(+1) + e⁻ → Ni_Hf(0)", "centre": "attractive", "energy_released_eV": {"HSE06": 5.1, "DD-r²SCAN": 5.79, "HISS": 5.81, "r²SCAN": 4.09}, "barrier_rests_on_an_extended_curve_in": "HSE06, DD-r²SCAN, HISS and r²SCAN", "barrier_on_the_curves_eV": {"HSE06": "over 2.5", "DD-r²SCAN": "over 2.5", "HISS": "over 2.5", "r²SCAN": "over 2.5"}, "Marcus's_barrier_eV": {"HSE06": "over 2.5", "DD-r²SCAN": "over 2.5", "HISS": "over 2.5", "r²SCAN": "over 2.5"}, "emitted_light_eV": {"HSE06": 3.9, "DD-r²SCAN": 4.5, "HISS": 4.46, "r²SCAN": 3.16}, "its_width_at_0_K_eV": {"HSE06": 0.59, "DD-r²SCAN": 0.62, "HISS": 0.63, "r²SCAN": 0.53}, "doubts_on_the_cross_section": "In HSE06 the capture releases over three times its relaxation energy, where one vibration gives far too little, and other routes usually take over. An attractive centre often captures much faster through its hydrogen-like states.", "direct_multiphonon_cross_section_at_300_K_cm²": {"HSE06": "under 1e-24", "DD-r²SCAN": "under 1e-24", "HISS": "under 1e-24", "r²SCAN": "under 1e-24"}, "in_HSE06": {"coupling_eV_per_u½Å": 0.022, "coupling_taken_at": "Ni_Hf(+1)", "Sommerfeld_factor_at_300_K": 10.0}}, "hole_capture": {"reaction": "Ni_Hf(0) + h⁺ → Ni_Hf(+1)", "centre": "neutral", "energy_released_eV": {"HSE06": 0.62, "DD-r²SCAN": 0.79, "HISS": 0.77, "r²SCAN": 0.5}, "barrier_rests_on_an_extended_curve_in": "HSE06 and DD-r²SCAN", "barrier_on_the_curves_eV": {"HSE06": 0.05, "DD-r²SCAN": 0.01, "HISS": 0.04, "r²SCAN": 0.03}, "Marcus's_barrier_eV": {"HSE06": 0.05, "DD-r²SCAN": 0.02, "HISS": 0.04, "r²SCAN": 0.03}, "absorbed_light_that_frees_the_carrier_eV": {"HSE06": 1.82, "DD-r²SCAN": 2.08, "HISS": 2.12, "r²SCAN": 1.42}, "direct_multiphonon_cross_section_at_300_K_cm²": {"HSE06": 1.7e-16, "DD-r²SCAN": 7.9e-16, "HISS": 3.6e-16, "r²SCAN": 4.3e-16}, "its_range_among_the_hybrids_in_decades": 0.7, "in_HSE06": {"coupling_eV_per_u½Å": 0.008, "coupling_taken_at": "Ni_Hf(+1)", "Sommerfeld_factor_at_300_K": 1.0, "coefficient_at_300_K_cm³_per_s": 1.1e-09, "cross_section_cm²": {"150 K": 1.8e-16, "450 K": 1.7e-16}, "its_activation_energy_near_300_K_eV": 0.0}}, "agreement_between_methods": {"the_level_lies": {"in the gap's lower half": "HSE06, DD-r²SCAN, HISS and r²SCAN"}, "the_lower_barrier_on_the_curves_is": {"the hole's": "HSE06, DD-r²SCAN, HISS and r²SCAN"}, "the_electron's_capture_is": {"inverted": "HSE06, DD-r²SCAN, HISS and r²SCAN"}, "the_hole's_capture_is": {"not inverted": "HSE06, DD-r²SCAN, HISS and r²SCAN"}, "range_of_λ_among_the_hybrids_as_percent_of_its_mean": 13}, "atoms_in_HSE06": {"orbital_that_takes_the_carrier": "By Löwdin's projections at x = 0.5 and one k-point, which can make like atoms differ, it has 57% on Ni1 (mostly d), 15% on O3 (mostly p) and 7% on O4 (mostly p), and 1% on the half of the atoms that is furthest from the defect.", "bonds_and_near_distances_that_change_most_Å_from_+1_to_0": ["O4–Ni1 1.943 → 2.173", "O3–Ni1 1.858 → 2.072", "Hf4–O4 2.403 → 2.214", "O4–Hf3 2.380 → 2.251", "O3–Hf2 2.305 → 2.199", "O3–Hf1 2.227 → 2.127"], "columns": "atom | place at x = 0, in Å from the defect's middle | move to x = 1, in Å | moments at x = 0 and 1, in μB | Bader charges likewise", "nearest_atoms": ["Ni1 | 0.00 0.00 0.00 | 0.01 0.00 -0.01 | -0.03 1.01 | 1.62 1.53", "O1 | 0.67 -0.77 1.53 | 0.04 -0.04 -0.02 | 0.02 -0.05 | -1.12 -1.19", "O2 | 1.61 0.89 0.00 | 0.03 0.01 -0.01 | 0.04 -0.02 | -1.15 -1.22", "O3 | -0.99 1.30 0.88 | -0.16 0.12 0.06 | -0.01 0.07 | -1.21 -1.35", "O4 | 0.98 -1.39 -0.94 | 0.12 -0.19 -0.10 | 0.86 0.89 | -0.69 -0.77", "O5 | -1.48 -1.18 0.53 | -0.03 -0.02 0.04 | 0.01 -0.02 | -1.25 -1.31", "O6 | -0.70 1.08 -1.60 | 0.00 0.07 -0.03 | 0.01 -0.01 | -1.26 -1.32", "Hf1 | -2.69 0.23 1.85 | 0.01 0.02 -0.01 | 0.00 0.00 | 2.77 2.77", "Hf2 | -2.22 2.34 -0.76 | 0.00 0.01 0.03 | 0.00 0.00 | 2.77 2.77", "Hf3 | 0.31 -2.35 -3.01 | 0.02 -0.01 0.01 | 0.00 0.01 | 2.76 2.76", "Hf4 | 2.92 -2.80 -0.73 | 0.00 -0.02 -0.02 | 0.01 0.01 | 2.76 2.76", "O7 | -1.60 3.81 0.67 | -0.01 0.09 -0.02 | 0.00 0.00 | -1.41 -1.41"]}, "curves_in_HSE06": {"columns": "x | Q in u½Å | the cell's energy in eV above its own minimum, of Ni_Hf(+1) | of Ni_Hf(0). Brackets mark a point that the curve leaves out, as one charge's electrons are changing their state there or before it, and a dash one that wasn't obtained.", "points": ["-1.36 | -2.96 | 2.648 | –", "-1.05 | -2.29 | 1.439 | –", "-0.73 | -1.59 | 0.634 | –", "-0.39 | -0.86 | 0.167 | (1.732)", "0.00 | 0.00 | 0.000 | 0.919", "0.25 | 0.54 | 0.058 | 0.504", "0.50 | 1.09 | 0.221 | 0.219", "0.75 | 1.63 | 0.459 | 0.054", "1.00 | 2.18 | (0.688) | 0.000", "1.40 | 3.05 | (0.808) | 0.134", "1.85 | 4.04 | (1.242) | 0.596", "2.31 | 5.04 | (2.012) | 1.399", "2.79 | 6.08 | (3.176) | 2.600"]}, "host_crystal": {"primitive_cell_Å": ["5.1136 0.0000 -0.0068", "0.0000 5.1816 0.0000", "-0.8647 0.0000 5.2237"], "supercell_matrix": [[-1, 2, -1], [1, 2, 1], [2, -1, -1]], "nearest_image_Å": 12.4, "means_over_directions_in_r²SCAN": {"optical_permittivity": 4.55, "static_permittivity": 17.6, "mean_longitudinal_optical_phonon_meV": 83}, "masses_of_one_band_and_valley_in_HSE06": {"electron": {"density_of_states": 1.6, "harmonic_mean": 1.3}, "hole": {"density_of_states": 3.1, "harmonic_mean": 2.7}}}, "notes_on_the_results": {"notes_with_values_in_HSE06_unless_they_name_another_method": ["The search for starts, in HSE06 or r²SCAN, met a state well under its own lowest Ni_Hf(+1), at this charge or another, in which the host had rearranged further or another defect had formed. That state wasn't taken as a start.", "In the search for starts Ni_Hf(0) had another spin within 0.1 eV, so its spin is undecided.", "In r²SCAN the search's lowest Ni_Hf(0) had a net spin of 0 μB, but that method's values here are at HSE06's spin.", "At the other charge's structure Ni_Hf(0) has a lower electronic state than the one whose values are given: by 0.59 eV in r²SCAN (net spin 0 μB).", "In HSE06 and DD-r²SCAN the curves leave out one or more points at or between the minima, from where the energy or slope breaks from their trend, so barriers beyond that are less sure."]}, "run_times": ["HSE06 relaxation and search for lower electronic states in our DFT code, 3 runs (144 atoms): 58 to 100 s each on one H200.", "HSE06 in our DFT code: both charges' relaxations, the points of both curves, and the searches for lower electronic states (144 atoms): 468 s on one H200.", "HSE06 relaxation of the perfect supercell, and band edges in the primitive cell, in our DFT code (144 atoms): 19 s on one H200.", "HSE06 electron–phonon couplings with the band edges in our DFT code (144 atoms): 125 s on one H200.", "DD-r²SCAN in our DFT code: both charges' relaxations, the points of both curves, and the searches for lower electronic states (144 atoms): 667 s on one H200.", "DD-r²SCAN relaxation of the perfect supercell, and band edges in the primitive cell, in our DFT code (144 atoms): 17 s on one H200.", "HISS in our DFT code: both charges' relaxations, the points of both curves, and the searches for lower electronic states (144 atoms): 614 s on one H200.", "HISS relaxation of the perfect supercell, and band edges in the primitive cell, in our DFT code (144 atoms): 49 s on one H200.", "r²SCAN in our DFT code: both charges' relaxations, the points of both curves, and the searches for lower electronic states (144 atoms): 3,822 s on 32 vCPUs (Intel Xeon).", "r²SCAN relaxation of the perfect supercell, and band edges in the primitive cell, in our DFT code (144 atoms): 20 s on 32 vCPUs (AMD EPYC)."]}